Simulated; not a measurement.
{"formula": "La2Au4ZnGa3", "space_group": "P-4m2", "property": "Mössbauer parameters", "of": {"nucleus": "197Au"}, "method": {"name": "r²SCAN", "program": "dft", "known_error": "Those of linear gold(I) were 11 to 38% too small, and those of square-planar gold(III) up to 1.9 mm/s off, most of all where the measured one is near zero."}, "notes": ["Spin–orbit coupling is left out, which can move the gradients at and beside Au. In our tests it moved some heavy elements' by next to nothing, and Bi's in Bi₂Se₃ by over half.", "The line was fitted to shifts from −1.47 to +2.45 mm/s, so one outside that range may be further off."], "caution": "Some of these results are doubtful; see the notes after them.", "values": {"sites": {"Au1": {"isomer_shift_mm_per_s": null, "quadrupole_splitting_mm_per_s": -0.55, "Vzz_1e21_V_per_m2": -5.16, "asymmetry": 0, "Vzz_axis": "along c"}, "Au2": {"isomer_shift_mm_per_s": null, "quadrupole_splitting_mm_per_s": -0.62, "Vzz_1e21_V_per_m2": -5.8, "asymmetry": 0, "Vzz_axis": "along c"}, "Au3": {"isomer_shift_mm_per_s": null, "quadrupole_splitting_mm_per_s": -0.96, "Vzz_1e21_V_per_m2": -8.44, "asymmetry": 0.65, "Vzz_axis": "at right angles to c"}}}, "structure": {"cell": {"a": 4.467, "c": 10.413}, "sites": [["La", "2g", 0, 0.5, 0.2523], ["Au", "1a", 0, 0, 0], ["Au", "1b", 0.5, 0.5, 0], ["Au", "2g", 0, 0.5, 0.6279], ["Zn", "1c", 0.5, 0.5, 0.5], ["Ga", "1d", 0, 0, 0.5], ["Ga", "2g", 0, 0.5, 0.8694]], "relaxed_in": "r²SCAN", "starting_structure": "a calculated one from the Alexandria database"}, "ground_state": {"method": "r²SCAN", "program": "dft", "energy_above_hull_meV_per_atom": 0, "magnetic_order": "none"}, "notes_on_the_results": {"notes": ["The parameters are for atoms at rest. Velocities are for the γ ray of 77.3 keV. The splitting has the sign of eQVzz, for the ground level's tabulated quadrupole moment Q of +547 mb (Stone, IAEA, INDC(NDS)-0833, 2021). A site's number counts its element's sites in the structure's order.", "At Au1 the isomer shift comes out as +3.35 mm/s.", "At Au1, a coarser mesh of k-points changes the quadrupole splitting by 0.03 mm/s.", "At Au2 the isomer shift comes out as +3.35 mm/s.", "At Au2, a coarser mesh of k-points changes the quadrupole splitting by 0.04 mm/s.", "At Au3 the isomer shift comes out as +4.65 mm/s.", "By Löwdin's projections in the DFT code, Au1's d orbitals hold 9.59 electrons, and dxy + dx²−y² − (dxz + dyz)/2 − dz² is +0.02, with z along the axis of Vzz; Au2's d orbitals hold 9.59 electrons, and dxy + dx²−y² − (dxz + dyz)/2 − dz² is +0.02, with z along the axis of Vzz; Au3's d orbitals hold 9.58 electrons, and dxy + dx²−y² − (dxz + dyz)/2 − dz² is +0.03, with z along the axis of Vzz. These counts move charge from anions to cations, so they compare only between sites with like neighbours, and to about 0.03 electron. A positive imbalance makes Vzz more positive, but uneven p orbitals, which aren't counted, often outweigh it.", "The isomer shift is against a source in Pt, from the density at the nucleus by a straight line that is fitted to the measured shifts of 12 sites. It misses those by nearly a fifth of their range, so the shift isn't given as a value."]}, "run_times": {"this_property": ["r²SCAN single point with electric field gradients (10 atoms, 1,960 k-points): 70 s on 4 vCPUs (Intel Xeon).", "r²SCAN single point with electric field gradients on a coarser k-mesh as a check (10 atoms, 864 k-points): 56 s on 4 vCPUs (Intel Xeon).", "r²SCAN single point (10 atoms, 432 k-points): 50 s on 4 vCPUs (AMD EPYC).", "Together these used 12 vCPU-minutes."]}}